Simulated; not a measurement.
{"formula": "CeGe2O6", "space_group": "C2/c", "property": "spin–orbit splittings at the band edges", "method": {"name": "r²SCAN with spin–orbit coupling", "program": "dft", "known_error": "In our tests on 11 semiconductors with no atom heavier than tellurium, r²SCAN's split-off energies were typically 5% under the measured ones (in Carrier and Wei, arXiv:cond-mat/0403409), while its gaps are usually too narrow, and its spin splittings have had only one test against measurement (Sakano et al., arXiv:1205.3005)."}, "notes": ["The bands, and so the gap, were made self-consistent with spin–orbit coupling, with no atom moved.", "The crystal has an inversion, which with time reversal keeps every level twofold, so no band's spins are split.", "Coordinates of k are in the reciprocal axes of the conventional cell.", "The remaining notes are on the crystal's structure and ground state.", "The gap in r²SCAN is typically 20 to 30% too narrow, by our tests."], "values": {"r²SCAN_gap_without_the_coupling_eV": 2.31, "r²SCAN_gap_with_the_coupling_eV": 2.22, "valence_top_at": "near k = (0, 0.42, 0)", "conduction_bottom_at": "near k = (0.5, 0, 0)", "valence_spin_splitting_meV": 0, "valence_spin_splitting_coefficient_α_eV_Å": 0, "conduction_spin_splitting_meV": 0, "conduction_spin_splitting_coefficient_α_eV_Å": 0}, "structure": {"cell": {"a": 10.496, "b": 9.821, "c": 5.689, "beta": 108.33}, "sites": [["Ce", "4e", 0, 0.124, 0.25], ["Ge", "8f", 0.2007, 0.4235, 0.2384], ["O", "8f", 0.1229, 0.0579, 0.6447], ["O", "8f", 0.1339, 0.4859, 0.4639], ["O", "8f", 0.1501, 0.2544, 0.1993]], "relaxed_in": "r²SCAN", "starting_structure": "a calculated one from the Alexandria database"}, "ground_state": {"method": "r²SCAN", "program": "dft", "energy_above_hull_meV_per_atom": 112, "magnetic_order": "none"}, "notes_on_the_results": {"notes": ["Without the coupling, neither edge is a threefold level that lies clear of the other bands, so no split-off energy is given."]}, "run_times": {"this_property": ["r²SCAN+SOC single point with band energies (18 atoms, 36 k-points, with a search for the band edges over many further k-points): 17 s on 16 vCPUs (Intel Xeon)."]}}